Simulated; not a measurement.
{"reaction": "PH2(OtBu) → PH2 + OtBu", "what": "Loss of OtBu from (tert-butoxy)phosphine as a radical, in the gas", "ligands": {"OtBu": "tert-butoxo"}, "about": "Each species is calculated as one uncharged molecule in vacuum, in its lowest form found, whatever its form in a real solid, liquid or vapour. Molecules are chosen to fill series, and some have never been made.", "series": ["Loss of OtBu from MH2(OtBu) as a radical, in the gas", "Loss of X from PH2X as a radical, in the gas", "Loss of OtBu from P(OtBu)Z2 as a radical, in the gas"], "method": {"program": "The DFT code, in Gaussian basis sets, with all electrons and scalar relativity (X2C).", "structures": "Shapes, conformers and spins were searched with the learned potential OrbMol-v2. The lowest few of each spin were then relaxed in PBE0-D3(BJ), which also gave the harmonic vibrations. That used x2c-TZVPPall on C and H, and the energies' basis on other atoms.", "energies": "Single points on those structures, each with a search for lower electronic states, in x2c-TZVPPall (quadruple zeta from K on) with added diffuse functions, and with no counterpoise correction. Open shells are unrestricted, and so is a singlet where that lowers it. Each species has the spin that is lowest in ωB97M-V, which is the main method. ωB97M(2) is a double hybrid.", "CCSD(T)": "On restricted Hartree–Fock orbitals, in x2c-TZVPPall, plus MP2's change on going to x2c-QZVPPall with added diffuse functions. Hf to Hg instead have cc-pwCVTZ-PP and cc-pwCVQZ-PP, with core potentials. The valence is correlated, with any shells just under it, and the rest is frozen. It isn't extrapolated to a complete basis.", "thermal_terms": "An ideal gas at 1 bar, of rigid rotors with PBE0-D3(BJ)'s unscaled harmonic vibrations. The entropy of modes under about 100 cm⁻¹ is damped by Grimme's formula. Only one conformer counts, so entropies and free energies of floppy molecules are rough. All the methods share these terms, and the spin–orbit shift.", "charges_and_bond_orders": "Intrinsic charges and spin populations come from the DFT code's own form of intrinsic atomic orbitals, and bond orders are Wiberg–Mayer indices in similar orbitals.", "spin_orbit_coupling": "Only degenerate radicals' first-order lowering is counted, from their PBE0 orbitals, or for a free atom from the DFT code's built-in PBE atom."}, "check_against_measurements": "This reaction counts as unchecked, as the check had too few cases like it. On 36 measured main-group bond enthalpies (nearly all to H, halogens or alkyls, and none of them to Ga or In), ωB97M-V is off by a mean of 10 kJ/mol (3.1%), and passes the marks that were set beforehand.", "check_of_the_search": "Of 139 random reactions that were searched again, with 2.5 times the effort and other random starts, 0 of 263 species and 2 of 32 saddles came out over 4 kJ/mol lower. The largest fall in a barrier was 41 kJ/mol (13%). The reaction enthalpies moved by a mean of 0.1 kJ/mol (0.04%). That leaves out 1 whose repeat hadn't ended.", "products_less_reactants": {"enthalpy_at_298_K_kJ_per_mol": {"ωB97M-V": 331.9, "PBE0-D3(BJ)": 312.4, "r²SCAN-D4": 300.6, "ωB97M(2)": 334.8, "CCSD(T)": 330.3}, "agreement": "The 5 values agree on its sign. They span 34 kJ/mol, or 10% of ωB97M-V's.", "its_parts_kJ_per_mol": {"ωB97M-V electronic energy": 348.4, "spin–orbit shift": -0.8, "PBE0-D3(BJ) zero-point energy": -21.3, "heating to 298 K": 5.5}, "PBE0-D3(BJ)_entropy_at_298_K_J_per_mol_K": 171, "ωB97M-V_Gibbs_energy_at_1_bar_kJ_per_mol": {"298 K": 281, "500 K": 245, "700 K": 209}, "D3(BJ)_dispersion's_part_of_PBE0's_value_kJ_per_mol": 11.3}, "the_broken_bond_in_PBE0-D3(BJ)": {"ligand": "OtBu", "distances_Å": {"P–O": 1.629}, "bond_order": 0.88, "relaxed_force_constant_N_per_m": 439, "ligand's_intrinsic_charge_e": -0.38, "ligand's_Bader_charge_e": -0.76, "electronic_energy_to_part_the_unrelaxed_fragments_kJ_per_mol": 337, "their_relaxation_afterwards_kJ_per_mol": {"the rest": 0, "the ligand": -8}}, "ceilings_on_the_rate": {"method": "A rough ceiling, as no path was searched: the equilibrium constant, times the rate at which the two products would rejoin if every collision of hard spheres 5 Å across did so, and at most kT/h. A barrier to rejoining, a change of spin or the need to line up makes the real rate lower, perhaps by powers of ten. It's the forward rate alone, in the high-pressure limit, so a small molecule at a reactor's pressure can be far slower, and a surface far faster. The rates aren't checked against measurements, and an error of 10 kJ/mol changes one 8-fold at 300 °C. The methods share their entropies, whose error can be tenfold too, and isn't in the spread.", "200 °C": {"log10_of_the_rate_per_s": {"ωB97M-V": -17.7, "PBE0-D3(BJ)": -15.5, "r²SCAN-D4": -14.2, "ωB97M(2)": -18.0, "CCSD(T)": -17.5}, "spread_across_methods_in_powers_of_ten": 3.8, "in_ωB97M-V": {"set_by": "the products' parting", "ΔH_kJ_per_mol": 332, "log10_of_the_prefactor_of_exp(−ΔH/RT)_per_s": 19.0}}, "300 °C": {"log10_of_the_rate_per_s": {"ωB97M-V": -11.3, "PBE0-D3(BJ)": -9.5, "r²SCAN-D4": -8.4, "ωB97M(2)": -11.6, "CCSD(T)": -11.1}, "spread_across_methods_in_powers_of_ten": 3.1, "in_ωB97M-V": {"set_by": "the products' parting", "ΔH_kJ_per_mol": 332, "log10_of_the_prefactor_of_exp(−ΔH/RT)_per_s": 18.9}}, "400 °C": {"log10_of_the_rate_per_s": {"ωB97M-V": -6.8, "PBE0-D3(BJ)": -5.3, "r²SCAN-D4": -4.4, "ωB97M(2)": -7.0, "CCSD(T)": -6.7}, "spread_across_methods_in_powers_of_ten": 2.7, "in_ωB97M-V": {"set_by": "the products' parting", "ΔH_kJ_per_mol": 331, "log10_of_the_prefactor_of_exp(−ΔH/RT)_per_s": 18.9}}}, "species": [{"species": "PH2(OtBu)", "name": "(tert-butoxy)phosphine", "formula": "C4H11OP", "spin": "singlet", "starts_relaxed": {"by the learned potential": 32, "by DFT, until clearly higher": 3}, "in_PBE0-D3(BJ)": {"bonds_to_the_centre": [{"ligand": "H", "count": 2, "distances_Å": {"P–H": 1.43}, "bond_order": 0.94, "relaxed_force_constant_N_per_m": 307, "ligand's_intrinsic_charge_e": -0.06}, {"ligand": "OtBu", "count": 1, "distances_Å": {"P–O": 1.629}, "bond_order": 0.88, "relaxed_force_constant_N_per_m": 439, "ligand's_intrinsic_charge_e": -0.38}], "angles_degrees": {"H–P–H": [91], "H–P–O": [102]}, "centre's_charge_e": {"intrinsic": 0.49, "Bader": 1.83}, "dipole_moment_D": 2.17, "highest_filled_level_eV": -7.16, "orbital_gap_eV": 6.87, "zero_point_energy_kJ_per_mol": 377.8, "entropy_at_298_K_J_per_mol_K": 364, "strongest_harmonic_infrared_bands_[cm⁻¹,km/mol]": [[975, 143], [989, 134], [1210, 79], [2325, 80], [2333, 104]], "atoms_Å": "P 0.000 0.000 0.000; H 1.222 0.105 0.735; H -0.337 1.355 0.305; C 1.422 0.773 -3.586; C 1.510 0.999 -2.088; C 2.878 0.602 -1.565; C 1.187 2.442 -1.745; O 0.508 0.105 -1.544; H 2.162 1.382 -4.109; H 1.605 -0.276 -3.819; H 0.430 1.039 -3.951; H 3.086 -0.443 -1.801; H 2.946 0.736 -0.484; H 3.650 1.221 -2.026; H 1.887 3.105 -2.256; H 0.176 2.697 -2.066; H 1.272 2.631 -0.674"}}, {"species": "PH2", "name": "phosphorus dihydride", "formula": "H2P", "spin": "doublet", "⟨S²⟩_in_ωB97M-V": 0.753, "starts_relaxed": {"by the learned potential": 8, "by DFT, until clearly higher": 3}, "in_PBE0-D3(BJ)": {"bonds_to_the_centre": [{"ligand": "H", "count": 2, "distances_Å": {"P–H": 1.423}, "bond_order": 1.0, "relaxed_force_constant_N_per_m": 329, "ligand's_intrinsic_charge_e": 0.01}], "angles_degrees": {"H–P–H": [91]}, "centre's_charge_e": {"intrinsic": -0.02, "Bader": 1.03}, "centre's_intrinsic_spin_population": 1.05, "dipole_moment_D": 0.58, "highest_filled_level_eV": -7.24, "orbital_gap_eV": 4.13, "zero_point_energy_kJ_per_mol": 35.3, "entropy_at_298_K_J_per_mol_K": 213, "strongest_harmonic_infrared_bands_[cm⁻¹,km/mol]": [[1116, 17], [2388, 48], [2398, 57]], "atoms_Å": "P 0.000 0.000 0.000; H -0.328 -0.285 1.355; H 1.155 -0.830 0.067"}}, {"species": "OtBu", "name": "tert-butoxyl radical", "formula": "C4H9O", "smiles": "CC(C)(C)[O]", "spin": "doublet", "⟨S²⟩_in_ωB97M-V": 0.754}], "run_times": ["search over shapes, conformers and spins, with the learned potential OrbMol-v2, 3 runs (3 to 17 atoms): 6 to 50 s each on 4 vCPUs (AMD EPYC, Intel Xeon).", "PBE0-D3(BJ) relaxations and vibrations, in the DFT code (17 atoms): 86 s on 8 vCPUs (AMD EPYC).", "single points in four functionals, with PBE0's charges and bond orders, in the DFT code (17 atoms): 70 s on 8 vCPUs (AMD EPYC).", "PBE0-D3(BJ) relaxations and vibrations, in the DFT code, 2 runs (3 to 14 atoms): 12 to 50 s each on 4 vCPUs (AMD EPYC).", "single points in four functionals, with PBE0's charges and bond orders, in the DFT code, 2 runs (3 to 14 atoms): 11 to 85 s each on 4 vCPUs (AMD EPYC).", "CCSD(T) in a triple-zeta basis, and MP2 in a quadruple-zeta one, in the DFT code, 2 runs (14 to 17 atoms): 85 to 158 s each on 16 vCPUs (AMD EPYC).", "CCSD(T) in a triple-zeta basis, and MP2 in a quadruple-zeta one, in the DFT code (3 atoms): 4 s on 4 vCPUs (AMD EPYC).", "PBE0-D3(BJ) single points of the two unrelaxed fragments, in the DFT code (14 atoms): 21 s on 4 vCPUs (Intel Xeon)."]}